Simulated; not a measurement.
{"title": "Selective deposition: binding and first reactions of Ru(EtCp)₂ [bis(ethylcyclopentadienyl)ruthenium] on TiN(111), with a full layer of F in the places of the next N", "notation": "A star marks what is bound to the surface. EtCp is ethylcyclopentadienyl.", "series": [{"series": "Selective deposition: Ru(EtCp)₂ [bis(ethylcyclopentadienyl)ruthenium] on each surface", "what_changes": "the surface"}, {"series": "Selective deposition: each precursor on TiN(111), with a full layer of F in the places of the next N", "what_changes": "the precursor"}], "method": {"slab": "The slab was cut from the bulk crystal, with 7 atomic layers, of which 4 are Ti. The lowest 3 are held at the bulk's places. A held layer of O covers its back. For this record DFT relaxed all but the 48 held atoms of the slab's 108 (Ti₄₈N₃₆O₁₂F₁₂), in a periodic cell of 10.35 by 10.35 Å at 120° (0.93 nm²) that is 32.5 Å high.", "dft": "Plane-wave PAW DFT, with a cutoff of 570 eV (around which the plane waves fade out), a 3×3 mesh of k-points shifted from Γ by 0.5 and 0.5 of a step, Gaussian smearing of 0.2 eV and a dipole correction. Each gas is one molecule in a box, at the same cutoff. Structures were converged on r²SCAN+rVV10's own forces, to 0.03 eV/Å unless a doubt says otherwise, by our optimiser, in which a learned potential only chooses the next point. Each energy is then a single point with a search for lower electronic states, magnetic ones included. The values in optB88-vdW, rev-vdW-DF2 and RPBE are such single points on r²SCAN+rVV10's structures, and not those methods' own minima or saddles. RPBE has no dispersion term, so can put a state that dispersion binds, as it does a large adsorbed molecule, far too high.", "search_for_poses": "Poses of the whole molecule were proposed by the learned potential PET-MAD-S 1.6.0 and another learned potential, from 240 starts and by brief heating. DFT relaxed 7 of the lowest. The bound state is the lowest that stayed whole, of those and of the reactions' own starts, and a lower one may exist.", "search_for_reactions": "The sorts of reaction were chosen by rule, from the molecule's groups and the face's sites. Each was searched with the potential PET-MAD (PET-MAD-S 1.6, learned from r²SCAN without spin), with D3(BJ) added, from many docked starts at a few sites of each kind and from the lowest poses, by climbing from half-made bonds and by driving them. DFT followed the likeliest paths of the likeliest sorts, going by their tops and by how firmly their products are held. A product is its own path's, and a lower one may lie at another site. No barrier was searched for between the gas, the bound state and a path's own start. A lower path, or another reaction altogether, may exist.", "warnings": "The optimiser's points go through the program's interface for dynamics, which can warn of a trajectory's energy whenever the search jumps to an unrelated structure. A real change of electronic state at a given structure shows against its single point, and is then listed as a doubt.", "states": "All of these are r²SCAN+rVV10's, unless a key names another method. An atom's number is its place in the cell, and a bonded neighbour is any atom within about 1.3 times the sum of the covalent radii, which at a saddle can be a mere contact. An imaginary wavenumber is from DFT's curvature along a direction that the optimiser's model gave, so its size is a lower limit. Where a molecule has no bound empty level, its LUMO is a state of its box. The dipole is the whole cell's, and is positive where its positive end is on top. Lists of vibrations hold the other atoms still, and so can give a smaller imaginary one. Positions are those of the molecule and the atoms that hold it, with the vacuum along +z."}, "known_errors": ["This method's transition states missed our check against measurements: r²SCAN+rVV10 put 18 of 19, mostly of small molecules on silicon and metals, lower against the gas than experiments do, and was off by 0.38 eV on average (76% of their mean size, or 3.7 decades in a rate at 250 °C), and rev-vdW-DF2 by 0.30 eV (59%). A second check judged r²SCAN+rVV10's mean errors by pass marks that we fixed beforehand. Its measurements are mostly of small molecules, and its desorptions mostly of weakly bound ones, near 200 K. The 55 free-energy barriers to desorption from metals were 22% off, mostly too high, which passes, but is no better than guessing one value for all (rev-vdW-DF2 was 30% off, mostly too low, and misses). Without Au and Ag r²SCAN+rVV10's error is 32%, which would miss. The 31 on bare oxides and graphite were 18% off, which passes (rev-vdW-DF2 was 29% off, and misses). The 20 prefactors of desorption were 1.5 decades off, mostly too high, which only just passes, but is no better than guessing one value for all. The 16 free-energy barriers to a first reaction on metals were 26% off, mostly too low, which misses (rev-vdW-DF2 was 26% off, mostly too low, and misses). The 14 free-energy barriers to a layer's decomposition on metals were 51% off, mostly too high, which misses, and is no better than guessing one value for all (rev-vdW-DF2 was 50% off, and misses). The worst was four times too high, in a perfect layer that left its fragments no free site, and 3 more layers gave no value. The 10 chances that a precursor reacts at a collision were 4.2 decades off, too high in 8, which misses, and is no better than guessing one value for all (rev-vdW-DF2 was 4.0 decades off, too high in 8, and misses). About half of those references are our estimates from the dose that saturates a face, whereas the calculation is for its best site. The 12 chances that H₂ or CH₄ reacts at a collision with a metal were 1.6 decades off, too high in 12, which passes (rev-vdW-DF2 was 1.0 decades off, too high in 10, and passes). The 43 full layers' densities were 27% off, which misses. On metals the outcome was right for 42 of 43 molecules that react on heating, and 18 of 27 that leave whole, which misses. Another 5 of its slowest cases hadn't ended. No rate was checked for a precursor of Mo, Ru or Hf, on a native oxide, or for any precursor on a layer.", "In r²SCAN+rVV10, 39 bound states moved by 0.02 eV on average (1% of the binding), and by 0.2 eV at most. The tops of 34 fastest reactions moved by 0.11 eV (11% of the barrier): four were lower by 0.1 to 0.5 eV, and three were higher, the worst by 0.8 and 1.2 eV. Once a slower reaction's top fell by 0.5 eV, which made it the fastest. Both searches share their potentials and their rules for sites, so they can miss the same path.", "Outside the rates, energies are electronic ones, extrapolated to no smearing, with no zero-point, thermal or entropy terms and no spin–orbit coupling. They hold for this slab and coverage, and the slab's size wasn't varied for this case.", "The face is one ideal slab, without steps, defects or impurities other than any that its description names, and it carries one such molecule in each cell.", "These are calculated steps on ideal slabs, and no forecast of whether or where a film grows, even where the methods agree. A rule that we built on such steps called 22 of 50 published cases of selective deposition rightly (44%), where always saying “no selectivity” gets 25."], "doubts": ["The full, ordered layer is an idealised ending."], "binding": {"value": {"quantity": "adsorption energy, which is negative where it binds. With its sign turned it's the barrier to desorption, if none lies in the way of adsorption", "eV": {"r²SCAN+rVV10": -0.76, "optB88-vdW": -0.99, "rev-vdW-DF2": -0.67, "RPBE": 0.22}, "agreement": "The slab's 3 methods with dispersion agree on the sign, and span 0.32 eV, or 42% of r²SCAN+rVV10's value. RPBE, without dispersion, has the opposite sign to r²SCAN+rVV10."}, "relaxed_poses_above_the_lowest_in_r²SCAN+rVV10_eV": "0.00, 0.05, 0.05, 0.05, 0.10, 0.12, 0.14. These are the relaxations' own energies, before any search for a lower magnetic state.", "held_by": "no bond or hydrogen bond, going by distances", "shortest_distances_Å": {"its H to the face's F": 2.38}, "states": {"the surface alone": {"bonded_neighbours_Å": {"F93": "Ti84 2.13, Ti80 2.13, Ti81 2.13", "F94": "Ti73 2.13, Ti84 2.13, Ti82 2.13"}, "bader_charges_e": {"F93": -0.79, "F94": -0.79}, "work_function_eV": 4.31, "dipole_e_Å": 0.85}, "the free molecule": {"bonded_neighbours_Å": {"Ru109": "10 C at 2.18 to 2.19", "H117": "C110 1.08", "H139": "C130 1.08"}, "bader_charges_e": {"Ru109": 0.66, "H117": 0.04, "H139": 0.03}, "homo_lumo_gap_eV": {"r²SCAN+rVV10": 4.26}}, "the bound molecule": {"bonded_neighbours_Å": {"F93": "Ti84 2.12, Ti80 2.13, Ti81 2.14", "F94": "Ti73 2.12, Ti84 2.13, Ti82 2.14", "Ru109": "10 C at 2.17 to 2.19", "H117": "C110 1.08", "H139": "C130 1.08"}, "bader_charges_e": {"F93": -0.8, "F94": -0.8, "Ru109": 0.66, "H117": 0.04, "H139": 0.04, "sum over the atoms from the gas": 0.05}, "work_function_eV": 4.27, "dipole_e_Å": 0.87}}, "vibrations": {"method": "r²SCAN+rVV10, harmonic, with imaginary wavenumbers written as negative", "moving_atoms": "C14H18Ru", "zero_point_energy_less_the_reactants_eV": 0.0, "wavenumbers_per_cm": [3258, 3256, 3226, 3225, 3211, 3210, 3203, 3202, 3095, 3094, 3090, 3090, 3051, 3049, 3015, 3014, 3012, 3012, 1501, 1500, 1484, 1482, 1482, 1480, 1473, 1466, 1418, 1416, 1403, 1391, 1390, 1386, 1383, 1370, 1330, 1324, 1281, 1277, 1244, 1240, 1229, 1225, 1075, 1070, 1066, 1057, 1053, 1049, 1048, 1045, 1031, 1022, 975, 971, 916, 905, 892, 882, 861, 853, 838, 837, 823, 821, 807, 791, 785, 780, 684, 672, 609, 605, 604, 597, 487, 470, 460, 404, 381, 369, 334, 328, 265, 246, 231, 231, 192, 150, 124, 99, 97, 66, 61, 54, 44, 35, 22, 11, -9]}, "positions_Å": "Ti73 6.04 7.47 14.16; Ti80 6.03 1.49 14.16; Ti81 3.45 2.99 14.16; Ti82 3.44 5.97 14.16; Ti84 6.04 4.48 14.16; F93 5.18 2.99 15.41; F94 5.18 5.98 15.41; Ru109 3.89 4.28 19.58; C110 3.88 2.46 18.39; C111 5.08 2.50 19.17; C112 6.48 2.41 18.65; C113 6.94 0.96 18.50; C114 4.69 2.50 20.55; C115 3.26 2.47 20.61; C116 2.76 2.44 19.28; H117 3.83 2.43 17.31; H118 6.54 2.92 17.68; H119 7.15 2.94 19.33; H120 6.91 0.43 19.45; H121 7.97 0.91 18.12; H122 6.30 0.41 17.80; H123 5.36 2.52 21.39; H124 2.66 2.47 21.51; H125 1.72 2.41 18.99; C126 4.60 6.10 20.54; C127 5.00 6.11 19.16; C128 6.40 6.26 18.65; C129 6.80 7.73 18.50; C130 3.80 6.10 18.38; C131 2.68 6.07 19.27; C132 3.18 6.07 20.60; H133 5.28 6.11 21.38; H134 7.09 5.75 19.33; H135 6.48 5.75 17.68; H136 6.14 8.25 17.80; H137 7.83 7.83 18.14; H138 6.74 8.25 19.46; H139 3.75 6.12 17.31; H140 1.64 6.06 18.97; H141 2.58 6.05 21.50"}, "reactions": [{"sort": "scission of one of its C–H bonds", "equation": "Ru(EtCp)₂ → C₁₄H₁₇Ru* + H*, by C–H scission", "outcome": "All the structures that it had calculated, on any proposed path, were then linked to their near neighbours. The top that is given is the highest structure on the lowest such chain from the whole molecule to a product of this sort, perhaps at another site. That product is the one given on the surface. Any doubts or notes on a saddle or a path are the first search's.", "doubts": ["Its top is the highest structure on the lowest way through all that DFT's search calculated, and may be no true saddle."], "values": [{"quantity": "barrier, from the bound molecule to the approximate top", "eV": {"r²SCAN+rVV10": 3.78, "optB88-vdW": 4.09, "rev-vdW-DF2": 3.95, "RPBE": 4.31}, "agreement": "The slab's 3 methods with dispersion span 0.31 eV, or 8% of r²SCAN+rVV10's value."}, {"quantity": "energy of the approximate top, from the reactants apart", "eV": {"r²SCAN+rVV10": 3.02, "optB88-vdW": 3.09, "rev-vdW-DF2": 3.28, "RPBE": 4.53}, "agreement": "The slab's 3 methods with dispersion agree on the sign, and span 0.26 eV, or 9% of r²SCAN+rVV10's value. RPBE, without dispersion, has the same sign as r²SCAN+rVV10."}, {"quantity": "reaction energy with all the products on the surface, from the reactants apart", "eV": {"r²SCAN+rVV10": 1.58, "optB88-vdW": 1.53, "rev-vdW-DF2": 1.71, "RPBE": 2.8}, "agreement": "The slab's 3 methods with dispersion agree on the sign, and span 0.18 eV, or 11% of r²SCAN+rVV10's value. RPBE, without dispersion, has the same sign as r²SCAN+rVV10."}], "notes": ["Where two minima follow each other on the path, the saddle between them wasn't located. They can differ in conformation or in bonding."], "states": [{"state": "the approximate top", "lengths_Å": {"H120–F93": 0.97, "C113–H120": 1.62, "C113–Ti81": 2.44}, "bonded_neighbours_Å": {"Ti81": "N65 2.03, N69 2.08, N62 2.23, F90 2.16, F86 2.19, C113 2.44", "F93": "H120 0.97, Ti84 2.24", "C113": "H121 1.08, H122 1.11, C112 1.56, Ti81 2.44, Ti80 2.58", "H120": "F93 0.97"}, "bader_charges_e": {"Ti81": 1.61, "F93": -0.76, "C113": -0.6, "H120": 0.7}, "work_function_eV": 3.89, "dipole_e_Å": 1.06}, {"state": "the products together on the surface", "bonded_neighbours_Å": {"Ti81": "N69 2.03, N65 2.03, N62 2.18, F90 2.17, F86 2.17, C113 2.33", "F93": "H120 0.94", "C113": "H122 1.11, H121 1.12, C112 1.55, Ti81 2.33, Ti84 2.37, Ti80 2.41", "H120": "F93 0.94"}, "bader_charges_e": {"Ti81": 1.69, "F93": -0.75, "C113": -0.59, "H120": 0.71}, "work_function_eV": 3.57, "dipole_e_Å": 1.22}], "vibrations_at_its_top": {"method": "r²SCAN+rVV10, harmonic, with imaginary wavenumbers written as negative", "moving_atoms": "C14H18F3Ru", "zero_point_energy_less_the_reactants_eV": -0.04, "wavenumbers_per_cm": [3266, 3227, 3227, 3216, 3215, 3206, 3205, 3197, 3159, 3101, 3099, 3094, 3077, 3032, 3023, 3017, 2985, 2870, 1502, 1492, 1488, 1484, 1483, 1474, 1466, 1419, 1415, 1401, 1398, 1392, 1378, 1376, 1338, 1329, 1304, 1288, 1249, 1245, 1230, 1222, 1165, 1125, 1090, 1072, 1070, 1061, 1054, 1052, 1036, 1030, 991, 940, 919, 910, 902, 895, 886, 863, 857, 849, 833, 832, 824, 811, 807, 786, 709, 676, 643, 622, 610, 599, 590, 549, 484, 467, 458, 443, 435, 419, 412, 400, 385, 375, 365, 340, 323, 315, 306, 269, 263, 246, 244, 234, 226, 195, 175, 165, 142, 101, 97, 62, 53, 32, 23, 17, -9, -124]}, "positions_Å": {"the approximate top": "N62 1.76 2.98 13.10; N65 4.30 1.49 13.10; N69 4.32 4.47 13.14; Ti80 5.93 1.61 14.31; Ti81 3.61 2.94 14.35; Ti84 6.02 4.44 14.31; F86 2.41 1.40 15.34; F90 2.56 4.51 15.40; F93 6.03 4.31 16.55; Ru109 4.59 0.46 19.67; C110 5.41 2.48 19.52; C111 4.10 2.47 18.93; C112 3.75 2.91 17.54; C113 4.59 2.17 16.45; C114 3.17 2.09 19.96; C115 3.90 1.88 21.17; C116 5.28 2.12 20.90; H117 6.33 2.74 19.02; H118 2.69 2.69 17.36; H119 3.85 4.00 17.49; H120 5.52 3.49 16.55; H121 4.21 1.15 16.53; H122 5.60 1.99 16.87; H123 2.10 2.01 19.83; H124 3.48 1.59 22.12; H125 6.09 2.04 21.61; C126 4.56 -1.57 20.45; C127 3.61 -1.48 19.38; C128 2.14 -1.77 19.43; C129 1.48 -1.45 20.76; C130 4.34 -1.14 18.20; C131 5.72 -1.02 18.53; C132 5.86 -1.29 19.93; H133 4.33 -1.81 21.48; H134 1.65 -1.22 18.62; H135 1.99 -2.84 19.20; H136 1.62 -0.39 21.01; H137 1.90 -2.05 21.57; H138 0.41 -1.65 20.72; H139 3.90 -1.03 17.23; H140 6.52 -0.79 17.84; H141 6.78 -1.29 20.49", "the products together on the surface": "N62 1.74 2.99 13.10; N65 4.30 1.49 13.08; N69 4.31 4.49 13.08; Ti80 5.97 1.58 14.23; Ti81 3.59 2.99 14.25; Ti84 5.97 4.38 14.24; F86 2.56 1.46 15.40; F90 2.53 4.51 15.37; F93 6.43 5.67 18.17; Ru109 5.28 1.03 19.44; C110 6.37 2.78 18.74; C111 4.96 2.98 18.52; C112 4.27 3.31 17.23; C113 5.15 3.01 15.99; C114 4.33 2.96 19.81; C115 5.33 2.74 20.80; C116 6.59 2.62 20.15; H117 7.14 2.73 17.98; H118 3.32 2.77 17.19; H119 4.03 4.38 17.23; H120 6.34 4.81 18.53; H121 5.58 2.01 16.25; H122 6.02 3.66 16.19; H123 3.27 3.10 19.98; H124 5.16 2.67 21.87; H125 7.54 2.46 20.63; C126 4.95 -0.83 20.51; C127 3.85 -0.62 19.61; C128 2.40 -0.51 19.96; C129 2.13 0.06 21.34; C130 4.39 -0.59 18.29; C131 5.80 -0.79 18.36; C132 6.15 -0.94 19.74; H133 4.89 -0.90 21.58; H134 1.90 0.09 19.20; H135 1.95 -1.51 19.87; H136 2.57 1.05 21.45; H137 2.54 -0.58 22.13; H138 1.05 0.14 21.52; H139 3.80 -0.46 17.39; H140 6.48 -0.83 17.53; H141 7.14 -1.11 20.12"}}], "rates": {"about": "Rates are by transition-state theory, from each named method's energies on r²SCAN+rVV10's structures, with a value for each temperature. The spread is the range of the methods' logarithms. rev-vdW-DF2 and optB88-vdW are close kin, so their agreement shows little. Gases are ideal, with their translation, rigid rotation, symmetry number and spin. Calculated vibrations are r²SCAN+rVV10's harmonic ones, of the whole molecule and of the surface's light atoms that it engages. A small imaginary one counts as real, and any under 50 cm⁻¹ is raised to that. Every site is taken to cover 0.2 nm², to match the calculated one, to ignore its neighbours and to trap each molecule that strikes it while it's empty. Desorption follows from that by detailed balance. “At once” marks a constant over kT/h, about 10¹³ s⁻¹, where this theory fails and no spread is given. A reaction's rate is how fast an unreacted site is converted for good, if that were its only reaction. A product can fall back until its by-product leaves, or until a further step uses it up, which is assumed to take a second. Only the time that a site spends unreacted is counted, so a rate can exceed that step's. The rate includes the wait for a molecule, so it can't exceed the collisions, and methods that all reach that limit may still differ on the barrier. Tunnelling, other conformers and a weakly bound molecule's free gliding are left out, so the spread isn't the whole error. These are single steps on an ideal face, and not rates of growth.", "celsius": [150, 250, 350, 450], "gas_pressure_Pa": 10, "log10_collisions_with_a_site_per_second": [4.2, 4.1, 4.1, 4.1], "the_whole_molecule": {"vibrations": "calculated", "entropy_of_adsorption_J_per_mol_K_at_250_C_and_1_bar": -177, "desorption": {"log10_prefactor_per_second_at_250_C": 17.1, "arrhenius_activation_energy_eV_at_250_C": {"r²SCAN+rVV10": 0.66, "rev-vdW-DF2": 0.56, "optB88-vdW": 0.89}, "log10_rate_constant_per_second": {"r²SCAN+rVV10": [9.3, 10.8, 11.8, 12.5], "rev-vdW-DF2": [10.4, 11.7, 12.6, 13.2], "optB88-vdW": [6.5, 8.6, 9.9, 10.9], "spread": [3.9, 3.1, 2.7, 2.3]}}, "log10_share_of_sites_taken_if_it_did_not_react": {"r²SCAN+rVV10": [-5.1, -6.7, -7.7, -8.4], "rev-vdW-DF2": [-6.2, -7.6, -8.5, -9.1], "optB88-vdW": [-2.3, -4.4, -5.8, -6.8], "spread": [3.9, 3.2, 2.7, 2.3]}}, "reactions": [{"equation": "Ru(EtCp)₂ → C₁₄H₁₇Ru* + H*, by C–H scission", "note": "An approximate top stands in for its transition state, so its rate is rough. By r²SCAN+rVV10 at 450 °C its product mostly falls back, so its rate rests on the assumed further step, and would be higher if that is quicker.", "vibrations": "calculated", "over_its_transition_state_from_the_bound_molecule": {"log10_prefactor_per_second_at_250_C": 11.4, "arrhenius_activation_energy_eV_at_250_C": {"r²SCAN+rVV10": 3.74, "rev-vdW-DF2": 3.9, "optB88-vdW": 4.04}, "log10_rate_constant_per_second": {"r²SCAN+rVV10": [-33.1, -24.6, -18.8, -14.6], "rev-vdW-DF2": [-35.1, -26.2, -20.2, -15.8], "optB88-vdW": [-36.7, -27.5, -21.3, -16.7], "spread": [3.6, 2.9, 2.5, 2.1]}}, "log10_reverse_rate_constant_per_second": {"r²SCAN+rVV10": [-5.7, -2.4, -0.2, 1.3], "rev-vdW-DF2": [-7.2, -3.7, -1.3, 0.4], "optB88-vdW": [-7.1, -3.6, -1.2, 0.5], "spread": [1.5, 1.3, 1.1, 0.9]}, "log10_rate_of_first_reaching_its_product_per_site_per_second": {"r²SCAN+rVV10": [-26.5, -23.1], "rev-vdW-DF2": [-41.3, -33.8, -28.6, -24.9], "optB88-vdW": [-39.0, -31.9, -27.1, -23.6]}, "log10_rate_per_site_per_second": {"rev-vdW-DF2": [-41.3, -33.8, -28.7, -25.5], "optB88-vdW": [-39.0, -31.9, -27.1, -24.2]}}]}, "run_times": ["placing of the adsorbate's starts, by geometry alone: 8 s on 4 vCPUs (AMD EPYC).", "relaxations with a learned potential, and not DFT, 2 runs (141 atoms): 3 to 45 s each on one shared H100.", "anneals by molecular dynamics, and relaxations with a learned potential, and not DFT, 2 runs (141 atoms): 20 to 63 s each on one shared H100.", "search for poses with the learned potential PET-MAD-S 1.6.0 and D3 (141 atoms): 1,851 s on 16 vCPUs (AMD EPYC).", "r²SCAN+rVV10 relaxation, with the learned potential PET-MAD choosing the steps, 14 runs (108 to 141 atoms): 189 to 1,493 s each on 16 vCPUs (AMD EPYC, Intel Xeon).", "r²SCAN+rVV10 single point, with a search for lower electronic states, 13 runs (108 to 141 atoms): 647 to 4,622 s each on 16 vCPUs (AMD EPYC, Intel Xeon).", "r²SCAN+rVV10 relaxation of a molecule in the DFT code, with the learned potential PET-MAD choosing the steps (33 atoms): 97 s on 16 vCPUs (AMD EPYC).", "r²SCAN+rVV10 single point of a molecule in the DFT code, with a search for lower electronic states (33 atoms): 42 s on 16 vCPUs (AMD EPYC).", "search for the step's paths with the learned potential PET-MAD and D3(BJ) (141 atoms): 5,277 s on 16 vCPUs (AMD EPYC).", "r²SCAN+rVV10 search for saddles and their ends in the DFT code, with the learned potential PET-MAD choosing the steps, 2 runs (141 atoms): 35,310 to 47,437 s each on 32 vCPUs (Intel Xeon).", "r²SCAN+rVV10 single point, with a search for lower electronic states, 6 runs (141 atoms): 405 to 1,537 s each on 32 vCPUs (AMD EPYC, Intel Xeon).", "rev-vdW-DF2 single point of a molecule in the DFT code, with a search for lower electronic states (33 atoms): 40 s on 16 vCPUs (AMD EPYC).", "optB88-vdW single point of a molecule in the DFT code, with a search for lower electronic states (33 atoms): 45 s on 16 vCPUs (AMD EPYC).", "RPBE single point of a molecule in the DFT code, with a search for lower electronic states (33 atoms): 22 s on 16 vCPUs (AMD EPYC).", "rev-vdW-DF2 single point, with a search for lower electronic states, 4 runs (108 to 141 atoms): 451 to 677 s each on 16 vCPUs (AMD EPYC).", "optB88-vdW single point, with a search for lower electronic states, 4 runs (108 to 141 atoms): 398 to 1,182 s each on 16 vCPUs (AMD EPYC, Intel Xeon).", "RPBE single point, with a search for lower electronic states, 4 runs (108 to 141 atoms): 446 to 903 s each on 16 vCPUs (AMD EPYC, Intel Xeon).", "rev-vdW-DF2 single points on 4 structures in the DFT code, with a search for lower electronic states (141 atoms): 1,162 s on 32 vCPUs (AMD EPYC).", "optB88-vdW single points on 4 structures in the DFT code, with a search for lower electronic states (141 atoms): 1,078 s on 32 vCPUs (AMD EPYC).", "RPBE single points on 4 structures in the DFT code, with a search for lower electronic states (141 atoms): 1,015 s on 32 vCPUs (AMD EPYC).", "r²SCAN+rVV10 force constants by finite differences in the DFT code, 19 runs (33 to 141 atoms): 584 to 15,332 s each on 16 vCPUs (AMD EPYC, Intel Xeon)."]}